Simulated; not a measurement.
{"formula": "Na2CdZn2O4", "space_group": "C2/m", "property": "band gap", "method": {"name": "HSE06, without phonons or spin–orbit coupling, but for the values that name the coupling", "program": "dft", "known_error": "In our tests on 31 oxides and halides of Zn, Cd, Ga, In, Ge, Sn or Sb, HSE06's gap was nearly always narrower than the measured one, by 0.55 eV on average."}, "notes": ["Coordinates of k are in the reciprocal axes of the conventional cell."], "values": {"band_gap_eV": 2.39, "gap_type": "indirect", "valence_top_at": "zone-boundary point k = (1, 0, −0.5)", "conduction_bottom_at": "Γ", "least_direct_gap_eV": 2.46, "least_direct_gap_at": "Γ", "band_gap_with_spin_orbit_eV": 2.39}, "structure": {"cell": {"a": 10.965, "b": 3.289, "c": 8.233, "beta": 125.98}, "sites": [["Na", "4i", 0.1865, 0, 0.8024], ["Cd", "2a", 0, 0, 0], ["Zn", "4i", 0.3673, 0, 0.6334], ["O", "4i", 0.2369, 0, 0.3401], ["O", "4i", 0.432, 0, 0.129]], "relaxed_in": "r²SCAN", "starting_structure": "a calculated one from the Alexandria database"}, "ground_state": {"method": "r²SCAN", "program": "dft", "energy_above_hull_meV_per_atom": 24, "band_gap_eV": 1.44, "magnetic_order": "none"}, "notes_on_the_results": {"notes": ["Spin–orbit coupling doesn't change the gap in r²SCAN on this structure, and so is taken not to change HSE06's."]}, "run_times": {"this_property": ["HSE06 single point with band energies (9 atoms, 135 k-points, bands at 6 k-points): 21 s on 16 vCPUs (Intel Xeon).", "r²SCAN+SOC single point with band energies (9 atoms, 81 k-points, with a search for the band edges over many further k-points): 8 s on 16 vCPUs (Intel Xeon).", "Together these used 7.7 vCPU-minutes.", "Of these, the runs added for a study of the band edges with spin–orbit coupling (methods run: r²SCAN+SOC) used 2.1 vCPU-minutes.", "A calculation may also rest on runs that weren't added for it."]}}